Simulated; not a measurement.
{"formula": "Bi2MnSe4", "space_group": "C2/m", "property": "magnetic ground state among collinear orders", "method": {"name": "r²SCAN+rVV10", "program": "dft", "known_error": "On insulators without a U in our tests, it told rightly whether a magnet has a net moment or is an antiferromagnet in 124 of 135, missed measured ordered moments by 0.4 μB on average, and gave an order to 9 of 22 that really have none."}, "notes": ["The moments are spins alone, and a site's is that within a sphere whose radius is about 0.4 of its atom's shortest bond.", "A label such as Mn1 counts that element's sites, in the structure's order.", "The values with spin–orbit coupling rest on a further run, with no atom moved and the spins started along c. All the others leave it out.", "Without spin–orbit coupling, the gap in r²SCAN+rVV10 of a compound of Pb, Bi or Po can be far wider than the real one, as it is in PbTe and Bi₂Te₃.", "With spin–orbit coupling a gap in r²SCAN+rVV10 is usually too narrow, so it needn't be nearer the real one than the gap without."], "caution": "Some of these results are doubtful; see the notes after them.", "structure": {"cell": {"a": 13.222, "b": 4.057, "c": 15.273, "beta": 115.55}, "sites": [["Bi", "4i", 0.2201, 0, 0.3714], ["Bi", "4i", 0.3518, 0, 0.1397], ["Mn", "2a", 0, 0, 0], ["Mn", "2c", 0, 0, 0.5], ["Se", "4i", 0.0143, 0, 0.1747], ["Se", "4i", 0.1663, 0, 0.6797], ["Se", "4i", 0.3425, 0, 0.9561], ["Se", "4i", 0.4015, 0, 0.557]], "relaxed_in": "r²SCAN+rVV10", "starting_structure": "a calculated one from the Materials Project"}, "values": {"magnetic_order": "antiferromagnetic", "kind_of_order_is_decided_in_this_method": true, "net_moment_μB_per_formula_unit": 0.0, "site_moments_μB": {"Mn1": [4.33, -4.33], "Mn2": [4.38, -4.38]}, "with_spin_orbit": {"sizes_of_spin_moments_μB": {"Mn": 4.34}}, "without_it_on_the_same_k_points": {"sizes_of_spin_moments_μB": {"Mn": 4.35}}, "list_of_orders": [{"order": "the ground state's order (spins opposed in all of the Mn1–Mn1 pairs at 4.06 Å, all of the Mn2–Mn2 pairs at 4.06 Å, half of the Mn1–Mn1 pairs at 6.92 Å and none of the Mn1–Mn2 pairs at 7.64 Å)", "energy_meV_per_magnetic_atom": -14.5}, {"order": "spins opposed in all of the Mn1–Mn1 pairs at 4.06 Å, all of the Mn2–Mn2 pairs at 4.06 Å, half of the Mn1–Mn1 pairs at 6.92 Å and half of the Mn1–Mn2 pairs at 7.64 Å", "energy_meV_per_magnetic_atom": -13.1}, {"order": "spins opposed in none of the Mn1–Mn1 pairs at 4.06 Å, all of the Mn2–Mn2 pairs at 4.06 Å, all of the Mn1–Mn1 pairs at 6.92 Å and half of the Mn1–Mn2 pairs at 7.64 Å", "energy_meV_per_magnetic_atom": -13.0}, {"order": "parallel spins", "energy_meV_per_magnetic_atom": 0}]}, "ground_state": {"method": "r²SCAN+rVV10", "program": "dft", "energy_above_hull_meV_per_atom": 1}, "notes_on_the_results": {"notes": ["By their coarse meshes of k-points, the list's energies can be several meV off.", "Spins are opposed in all of the Mn1–Mn1 pairs at 4.06 Å and in all of the Mn2–Mn2 pairs at 4.06 Å. The spins form alternating (110) layers, 3.8 Å apart.", "This is the lowest state found from 12 collinear starts. The list's distances and energies, per Mn, are from rougher runs with fewer k-points, on the structure relaxed from parallel spins. With the full k-points, and relaxed only where that promised a gain, this state lies 14.1 meV per Mn below parallel spins. Relaxing this order promised next to no gain, so its structure is the one to which the parallel start relaxed. The list leaves out further states, from −12.4 up.", "The ground state's band edges weren't searched for again with spin–orbit coupling, so its gap with that may be too wide."]}}